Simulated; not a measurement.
{"formula": "Ag3Sc(PO4)2", "space_group": "C2/m", "property": "band gap", "method": {"name": "HSE06, without phonons or spin–orbit coupling, but for the values that name the coupling", "program": "dft", "known_error": "In our tests on 80 compounds of Cu or Ag, HSE06 missed the measured gap by 0.35 eV on average, and was usually too narrow."}, "notes": ["Coordinates of k are in the reciprocal axes of the conventional cell."], "structure": {"cell": {"a": 8.801, "b": 5.48, "c": 7.385, "beta": 96.54}, "sites": [["Ag", "2a", 0, 0, 0], ["Ag", "4i", 0.3621, 0, 0.8425], ["Sc", "2c", 0, 0, 0.5], ["P", "4i", 0.3312, 0, 0.2879], ["O", "4i", 0.2209, 0, 0.4317], ["O", "4i", 0.2422, 0, 0.095], ["O", "8j", 0.0632, 0.2728, 0.6958]], "relaxed_in": "r²SCAN", "starting_structure": "a calculated one, made by putting other elements into a structure from the Materials Project or the Crystallography Open Database and relaxing it with the learned potential PET-OMat"}, "values": {"band_gap_eV": 3.31, "gap_type": "indirect", "valence_top_at": "zone-boundary point k = (0.5, 0.5, −0.5)", "conduction_bottom_at": "Γ", "least_direct_gap_eV": 3.43, "least_direct_gap_at": "Γ", "band_gap_with_spin_orbit_eV": 3.29}, "ground_state": {"method": "r²SCAN", "program": "dft", "energy_above_hull_meV_per_atom": 17, "band_gap_eV": 2.13, "magnetic_order": "none"}, "notes_on_the_results": {"notes": ["The gap with spin–orbit coupling is HSE06's, less the 0.02 eV that the coupling takes from the gap in r²SCAN on this structure."]}, "run_times": {"this_property": ["HSE06 single point with band energies (14 atoms, 63 k-points, bands at 7 k-points): 21 s on 16 vCPUs (Intel Xeon).", "r²SCAN+SOC single point with band energies (14 atoms, 63 k-points, with a search for the band edges over many further k-points): 16 s on 16 vCPUs (AMD EPYC).", "Together these used 9.9 vCPU-minutes.", "Of these, the runs added for a study of the band edges with spin–orbit coupling (methods run: r²SCAN+SOC) used 4.3 vCPU-minutes.", "A calculation may also rest on runs that weren't added for it."]}}